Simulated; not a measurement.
{"formula": "HfMnSi", "space_group": "Pnma", "property": "relaxed structure and formation energy", "method": {"name": "r²SCAN", "program": "dft", "known_error": "On magnetic metals in our tests, it missed measured formation enthalpies by 0.08 eV per atom and volumes by 2% on average. Its competing phases and elements may have used one too. Put on one zero, their energies agreed within 0.13 meV per atom in nine of ten, but about one magnetic run in fifty ended in another state."}, "notes": ["A learned potential took the relaxation's first steps, and DFT finished it. No distortion of lower symmetry was looked for, except any that an order of spins or orbitals brings, so the crystal may be unstable against one.", "The values with spin–orbit coupling rest on a further run, with no atom moved and the spins started along c. All the others leave it out.", "The hull is built from a list of measured and predicted phases of these elements, in the same method. Most of those were relaxed by a learned potential and then loosely by DFT, which in a few left the potential's cell as it was.", "In our tests the cohesive energies of 22 transition metals missed by 0.4 eV per atom on average, and a compound carries its elements' errors in proportion.", "The states at the Fermi level are averaged over about 0.1 eV.", "The formation energy is relative to hcp Hf, antiferromagnetic δ-Mn (lower in r²SCAN than its usual form) and diamond Si.", "r²SCAN can give a metal moments that are too large, or that the real one lacks, and can choose the wrong order.", "r²SCAN's large moments on Mn made several metals' volumes over 5% too large in our tests."], "caution": "Some of these results are doubtful; see the notes after them.", "structure": {"cell": {"a": 6.454, "b": 3.815, "c": 7.617}, "sites": [["Hf", "4c", 0.0244, 0.25, 0.1767], ["Mn", "4c", 0.1464, 0.25, 0.5607], ["Si", "4c", 0.2705, 0.25, 0.8728]], "relaxed_in": "r²SCAN", "before_relaxation": {"source": "a calculated one from the Materials Project", "space_group": "Pnma", "cell": {"a": 6.586, "b": 3.751, "c": 7.625}, "sites": [["Hf", "4c", 0.0326, 0.25, 0.1754], ["Mn", "4c", 0.1344, 0.25, 0.5589], ["Si", "4c", 0.2609, 0.25, 0.8723]]}}, "values": {"formation_energy_eV_per_atom": -0.723, "energy_above_hull_meV_per_atom": 0, "cohesive_energy_eV_per_atom": 5.48, "band_gap_eV": 0.0, "states_at_fermi_level_per_eV_per_atom": 0.24, "unenhanced_sommerfeld_coefficient_mJ_per_K2_per_mol_of_atoms": 0.57, "density_g_per_cm3": 9.26, "volume_Å3_per_atom": 15.63, "magnetic_order": "antiferromagnetic", "kind_of_order_is_decided_in_this_method": true, "net_moment_μB_per_formula_unit": 0.0, "formation_energy_with_spin_orbit_eV_per_atom": -0.725, "band_gap_with_spin_orbit_eV": 0.0, "states_at_fermi_level_with_spin_orbit_per_eV_per_atom": 0.25, "dimensions_of_bonding": 3, "is_polar": false, "nearest_neighbours_Å": {"Mn–Si": 2.44, "Hf–Si": 2.72}, "neighbours": {"Hf": "5 Si (2 at 2.72, 2 at 2.76 and 1 at 2.81 Å), 6 Mn at 2.98 to 3.04 Å and 4 Hf (2 at 3.31 and 2 at 3.41 Å)", "Mn": "4 Si (2 at 2.44, 1 at 2.48 and 1 at 2.51 Å), 2 Mn at 2.84 Å and 6 Hf at 2.98 to 3.04 Å [distorted cuboctahedron]", "Si": "4 Mn (2 at 2.44, 1 at 2.48 and 1 at 2.51 Å) and 5 Hf (2 at 2.72, 2 at 2.76 and 1 at 2.81 Å)"}, "shortest_distances_of_other_pairs_Å": {"Si–Si": 3.73}, "lowest_mixture_of_other_formulas": [{"formula": "Hf3Mn2Si3", "space_group": "Cmcm", "share_of_atoms": 0.889, "formation_energy_eV_per_atom": -0.714, "structure_is_by_analogy": true}, {"formula": "Mn", "share_of_atoms": 0.111}], "energy_above_that_mixture_meV_per_atom": -89}, "notes_on_the_results": {"notes": ["Another structure of this formula, one built by analogy with a form of HfMnGe, in space group P-62m, lies 5 meV per atom above the crystal, which counts as a tie, and has nearly the same volume.", "The relaxed crystal is itself among the listed phases, one from the Materials Project, and the Materials Project or the COD lists a sample in its space group.", "Against the structure on which the magnetic orders were first compared, the lowest one's relaxation strains the crystal by up to 2.1% and shifts atoms by up to 0.08 Å.", "It has no gap, as the valence and conduction bands overlap, by at least 0.21 eV.", "With spin–orbit coupling it has no gap, as the valence and conduction bands overlap by at least 0.17 eV. Without it there is none, as they overlap by at least 0.21 eV. The two overlaps come from different k-points, so a change in them needn't all be the coupling's."]}, "run_times": {"relaxation_and_ground_state": ["r²SCAN single point, 16 runs (spin-polarised): from 14 s (12 atoms, 60 k-points) to 2.4 min (24 atoms, 128 k-points, light settings) on 4 vCPUs, summing to 17 min.", "r²SCAN relaxation, 2 runs (12 atoms, 216 k-points, spin-polarised, 7 steps): 2.1 to 2.9 min each on 4 vCPUs (Intel Xeon Platinum 8488C).", "r²SCAN single point with band energies, 2 runs (12 atoms, 480 k-points, spin-polarised): 68 s (bands at 41 k-points) and 4.8 min (bands at 204 k-points) on 4 vCPUs.", "r²SCAN single point with band energies (12 atoms, 480 k-points, bands at 669 k-points, spin-polarised): 7 s on one H100 GPU.", "r²SCAN single point with density of states (12 atoms, 108 k-points, 864-point k-mesh for the density of states, spin-polarised): 93 s on 4 vCPUs (Intel Xeon 6975P-C).", "r²SCAN+SOC single point with density of states (12 atoms, 108 k-points, 864-point k-mesh for the density of states): 30 min on 4 vCPUs (Intel Xeon 6975P-C).", "r²SCAN+SOC single point with band energies (12 atoms, 108 k-points, bands at 15 k-points): 11 min on 4 vCPUs (Intel Xeon 6975P-C).", "Together these used 4.7 vCPU-hours and 7 s of an H100."]}}